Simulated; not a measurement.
{"formula": "CuMgF6", "space_group": "R-3", "property": "effective masses", "method": {"name": "r²SCAN without spin–orbit coupling or phonons, as the bare bands' conductivity masses, averaged over each edge's carriers at 300 K", "program": "The DFT code and BoltzTraP2 26.3.1"}, "notes": ["A carrier's mass is the harmonic mean over directions.", "The distance to the next band is the least at one k-point, among the states within 0.1 eV of the edge.", "The masses are averaged over magnetic domains.", "The moments are held in their order, which a real crystal may have lost at 300 K. Another order, even of nearly the same energy, can halve or double a heavy mass.", "Values are capped at 50 mₑ. A heavier mass is only rough, and the interpolation's noise can make it far too light.", "The remaining notes are on the crystal's structure and ground state.", "r²SCAN can choose the wrong magnetic order, or give one to a crystal that really has none."], "caution": "Some of these results are doubtful; see the notes after them.", "values": {"electron_mass_mₑ": 40, "electron_masses_by_direction_mₑ": {"in the ab plane": "over 50", "along c": 21}, "electron_density_of_states_mass_mₑ": 26, "effective_density_of_conduction_states_at_300_K_per_cm3": 3.4e+21, "distance_to_the_next_conduction_band_of_its_spin_eV": 0.61, "hole_mass_mₑ": "over 50", "hole_masses_by_direction_mₑ": {"in the ab plane": "over 50", "along c": "over 50"}, "hole_density_of_states_mass_mₑ": 30, "effective_density_of_valence_states_at_300_K_per_cm3": 4.1e+21, "distance_to_the_next_valence_band_of_its_spin_eV": 0.09}, "structure": {"cell": {"a": 4.874, "c": 13.169}, "sites": [["Cu", "3a", 0, 0, 0], ["Mg", "3b", 0, 0, 0.5], ["F", "18f", 0.0201, 0.3714, 0.7469]], "relaxed_in": "r²SCAN", "starting_structure": "a calculated one from the Alexandria database"}, "ground_state": {"method": "r²SCAN", "program": "dft", "energy_above_hull_meV_per_atom": 86, "magnetic_order": "antiferromagnetic"}, "notes_on_the_results": {"notes": ["Electrons: 73 mₑ in the ab plane and 21.1 along c, with a harmonic mean of 40.1. Their density-of-states mass, with all bands and valleys, is 26.1 mₑ. At the edge's own wavevector, the next band of its spin lies 0.62 eV higher. Among the states within 0.1 eV of the edge, that vertical distance falls to about 0.61 eV.", "Holes: 56 mₑ in the ab plane and 51 along c, with a harmonic mean of 54. Their density-of-states mass, with all bands and valleys, is 29.8 mₑ. At the edge's own wavevector, the next band of its spin lies 0.46 eV lower. Among the states within 0.1 eV of the edge, that vertical distance falls to about 0.09 eV.", "HSE06 puts a band edge in another valley, so the masses may differ from these.", "The gap of these bands, 0.47 eV, is well under HSE06's, 1.89, but HSE06 can overstate the gaps of such compounds, so either may be the nearer.", "The real crystal may be a metal, without these band edges.", "The magnetic cell is twice as large as the crystal's primitive cell. That folds the bands, so the next band can be the same one, brought from another wavevector.", "The remaining notes are on the crystal's structure and ground state.", "A distortion to a lower symmetry strains the crystal by up to 3.0% and shifts atoms by up to 0.04 Å, which is averaged out in the structure that is given.", "Without a U, the gap in r²SCAN of a compound with moments on an open d shell can be several times too narrow."], "on_the_method": {"known_error": "We have no test on magnets or on bands as narrow as its electrons' and holes', whose masses depend strongly on the functional, and whose real carriers often hop as small polarons."}}, "run_times": {"this_property": ["r²SCAN single point with band energies, 5 runs (16 atoms, 224 k-points, spin-polarised): from 15 s (bands at 36 k-points) to 46 s (bands at 320 k-points) on 16 vCPUs (AMD EPYC), summing to 2.5 min.", "BoltzTraP2, band interpolation and Boltzmann transport (16 atoms, 10 bands, 162 irreducible k-points): 8 s on 4 vCPUs (AMD EPYC).", "Together these used 40 vCPU-minutes."]}}